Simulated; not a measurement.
{"formula": "RhIrPt6", "space_group": "C2/m", "property": "relaxed structure and formation energy", "method": {"name": "r²SCAN", "program": "dft", "known_error": "On alloys and other crystals with few anions or none in our tests, it missed measured formation enthalpies by 0.05 eV per atom and volumes by 1.5% on average. Its competing phases and elements may have used any of our builds. Put on one zero, their energies agreed within 0.13 meV per atom in nine of ten, but about one magnetic run in fifty ended in another state."}, "notes": ["A learned potential took the relaxation's first steps, and DFT finished it. No distortion of lower symmetry was looked for, except any that an order of spins or orbitals brings, so the crystal may be unstable against one.", "The values with spin–orbit coupling rest on a further run, with no atom moved and the spins started along c. All the others leave it out.", "The hull is built from a list of measured and predicted phases of these elements, in the same method. Most of those were relaxed by a learned potential and then loosely by DFT, which in a few left the potential's cell as it was.", "In our tests the cohesive energies of 22 transition metals missed by 0.4 eV per atom on average, and a compound carries its elements' errors in proportion.", "The states at the Fermi level are averaged over about 0.1 eV.", "A label such as Pt1 counts that element's sites, in the structure's order.", "The formation energy is relative to fcc Rh, fcc Ir and fcc Pt.", "Our list of phases has no other structure of this formula, so none was compared.", "The magnetic orders were compared without spin–orbit coupling, which is strong on Rh, and can change which is lowest.", "r²SCAN can give a metal moments that are too large, or that the real one lacks, and can choose the wrong order."], "structure": {"cell": {"a": 8.769, "b": 3.911, "c": 7.81, "beta": 116.44}, "sites": [["Rh", "2a", 0, 0, 0], ["Ir", "2c", 0, 0, 0.5], ["Pt", "4i", 0.2498, 0, 0.3748], ["Pt", "4i", 0.2498, 0, 0.8752], ["Pt", "4i", 0.4996, 0, 0.2506]], "relaxed_in": "r²SCAN", "before_relaxation": {"source": "a calculated one from the Alexandria database", "space_group": "C2/m", "cell": {"a": 8.811, "b": 3.947, "c": 7.89, "beta": 116.7}, "sites": [["Rh", "2a", 0, 0, 0], ["Ir", "2c", 0, 0, 0.5], ["Pt", "4i", 0.2492, 0, 0.3753], ["Pt", "4i", 0.2502, 0, 0.8745], ["Pt", "4i", 0.4986, 0, 0.2505]]}}, "values": {"formation_energy_eV_per_atom": 0.023, "energy_above_hull_meV_per_atom": 35, "cohesive_energy_eV_per_atom": 5.81, "band_gap_eV": 0.0, "states_at_fermi_level_per_eV_per_atom": 1.31, "unenhanced_sommerfeld_coefficient_mJ_per_K2_per_mol_of_atoms": 3.09, "density_g_per_cm3": 20.29, "volume_Å3_per_atom": 14.99, "magnetic_order": "ferromagnetic", "kind_of_order_is_decided_in_this_method": true, "net_moment_μB_per_formula_unit": 2.59, "formation_energy_with_spin_orbit_eV_per_atom": 0.023, "band_gap_with_spin_orbit_eV": 0.0, "states_at_fermi_level_with_spin_orbit_per_eV_per_atom": 1.37, "dimensions_of_bonding": 3, "is_polar": false, "nearest_neighbours_Å": {"Ir–Pt": 2.76, "Pt–Pt": 2.76, "Rh–Pt": 2.77}, "neighbours": {"Rh": "12 Pt at 2.77 Å [cuboctahedron]", "Ir": "12 Pt (4 at 2.76 and 8 at 2.77 Å) [cuboctahedron]", "Pt1": "8 Pt (5 at 2.76 and 3 at 2.77 Å), 1 Rh at 2.77 Å and 3 Ir at 2.77 Å [cuboctahedron]", "Pt2": "8 Pt (4 at 2.76, 3 at 2.77 and 1 at 2.78 Å), 3 Rh at 2.77 Å and 1 Ir at 2.77 Å [cuboctahedron]", "Pt3": "2 Ir at 2.76 Å, 8 Pt (1 at 2.76, 6 at 2.77 and 1 at 2.78 Å) and 2 Rh at 2.77 Å [cuboctahedron]"}, "shortest_distances_of_other_pairs_Å": {"Rh–Ir": 3.91, "Rh–Rh": 3.91, "Ir–Ir": 3.91}, "lowest_mixture_of_other_formulas": [{"formula": "RhPt4", "space_group": "I4/m", "share_of_atoms": 0.547, "formation_energy_eV_per_atom": -0.02, "structure_is_from": "Alexandria"}, {"formula": "Pt", "share_of_atoms": 0.312}, {"formula": "RhIr8", "space_group": "I4/mmm", "share_of_atoms": 0.141, "formation_energy_eV_per_atom": -0.012, "structure_is_from": "Alexandria"}], "energy_above_that_mixture_meV_per_atom": 35}, "run_times": {"relaxation_and_ground_state": ["The learned potential PET-MAD, first guess at the structure, which DFT may not use (8 atoms): 13 s on 4 vCPUs (AMD EPYC).", "r²SCAN single point, 6 runs (8 atoms): from 14 s (288 k-points, light settings) to 28 s (288 k-points, spin-polarised, light settings) on 4 vCPUs (AMD EPYC), summing to 2.2 min.", "r²SCAN single point, 6 runs: from 10 s (8 atoms, 800 k-points) to 33 s (32 atoms, 72 k-points, spin-polarised, light settings) on 16 vCPUs (AMD EPYC), summing to 1.8 min.", "r²SCAN relaxation, 7 runs: from 12 s (8 atoms, 375 k-points, 5 steps) to 1.9 min (32 atoms, 90 k-points, spin-polarised, 6 steps) on 16 vCPUs (AMD EPYC), summing to 4.2 min.", "r²SCAN single point, 6 runs (16 atoms, spin-polarised, light settings): from 77 s (144 k-points) to 1.9 min (192 k-points) on 16 vCPUs (AMD EPYC), summing to 9.1 min.", "r²SCAN relaxation (32 atoms, 90 k-points, spin-polarised, 6 steps): 21 min on 16 vCPUs (AMD EPYC).", "r²SCAN single point with band energies (8 atoms, 800 k-points, bands at 546 k-points, spin-polarised): 42 s on 16 vCPUs (AMD EPYC).", "r²SCAN single point with density of states (8 atoms, 192 k-points, 1,536-point k-mesh for the density of states, spin-polarised): 16 s on 16 vCPUs (AMD EPYC).", "r²SCAN+SOC single point with density of states (8 atoms, 192 k-points, 1,536-point k-mesh for the density of states): 64 s on 16 vCPUs (AMD EPYC).", "Together these used 10 vCPU-hours."]}}